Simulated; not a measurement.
{"formula": "Ca2Zn3GaGe4", "space_group": "P-4m2", "property": "optical response and colour of a metal", "method": {"name": "r²SCAN", "program": "dft", "known_error": "In our tests on 21 metals, its reflectance near 633 nm missed the measured one by 4 percentage points in the median, but by 19 to 28 in copper, TiN and AuAl₂, and in an earlier test by 38 in VN."}, "notes": ["The spectrum is that of independent particles, without local fields or spin–orbit coupling. The free electrons' damping isn't calculated, but taken as 0.1 eV. The transitions between bands are smeared by 0.1 eV, and their lifetimes, which would smooth peaks and dips, are left out.", "A reflectance is a flat surface's at normal incidence, and the colour is that of its mirror reflection in daylight. They and ε are means over polarisations. The film is free-standing and has that mean ε, and the sunlight is AM1.5G. The sphere is far smaller than the wavelength, and a value for a range is a mean over photon energy.", "The lowest plasmon is taken as the first energy at which ε₁ rises through zero with an ε₂ under 2, or under 5 if that zero is sharp. The strongest peak of energy loss can lie far higher. Over 8 eV ε₁ often grazes zero, so the plasmon can be many eV wide, and another zero could have counted. Its energy hasn't been tested against measurement."], "values": {"unscreened_plasma_energy_of_free_electrons_eV": 5.0, "least_unscreened_plasma_energy_over_polarisations_eV": 0.97, "polarisation_of_plasmon_and_onset": "across c", "lowest_plasmon_eV": 14.01, "interband_onset_eV": null, "reflectance_percent": {"450 nm": 56, "550 nm": 55, "633 nm": 57, "650 nm": 57}, "permittivity_at_633_nm": {"ε1": 7.1, "ε2": 25}, "interband_ε2": {"0.5 eV": 28, "0.75 eV": 12, "1 eV": 12, "1.25 eV": 14, "1.5 eV": 15, "2 eV": 24, "3 eV": 21, "5 eV": 6.6}, "colour_CIELAB": {"L*": 79, "a*": 0, "b*": 0, "C*": 1}, "sunlight_absorbed_by_an_opaque_piece_percent": 40, "daylight_through_a_10_nm_film_percent": 18, "width_of_hyperbolic_range_eV": 0.84, "absorption_of_a_small_sphere_in_water_um2_per_um3": {"400 to 700 nm": 11, "700 to 1350 nm": 4.9}, "mean_interband_ε2_from_800_to_2500_nm": 14}, "structure": {"cell": {"a": 4.349, "c": 10.374}, "sites": [["Ca", "2g", 0, 0.5, 0.2569], ["Zn", "1a", 0, 0, 0], ["Zn", "2g", 0, 0.5, 0.6311], ["Ga", "1b", 0.5, 0.5, 0], ["Ge", "1c", 0.5, 0.5, 0.5], ["Ge", "1d", 0, 0, 0.5], ["Ge", "2g", 0, 0.5, 0.8645]], "relaxed_in": "r²SCAN", "starting_structure": "a calculated one from the Alexandria database"}, "ground_state": {"method": "r²SCAN", "program": "dft", "energy_above_hull_meV_per_atom": 59, "magnetic_order": "none"}, "notes_on_the_results": {"notes": ["The free electrons' plasma energy is 5.00 eV (6.1 across c and 1.0 along c). The plasmon is given for light polarised across c, where the crystal conducts best. That polarisation's ε₁ first rises through zero at 1.65 eV, but with an ε₂ of 19 that is too damped to count as a plasmon. The lowest zero that is sharp, or has little loss, is the plasmon at 14.01 eV.", "Up to 8 eV, the mean ε₂ of the transitions between bands has a local peak of 25 at 2.3 eV. For light polarised across c, the ε₂ of the transitions between bands is already over 1 at 0.3 eV, the lowest energy that is looked at, so no onset is given. A clear window, in which it stays under 1 just above the plasmon, is looked for only where the plasmon lies under 5 eV.", "At 633 nm, by axis, ε is −1.9 + 21i across c and 25 + 34i along c.", "The absorption of a small sphere of it in water has no strong, clear peak between 0.5 and 5 eV, but rises to 67 μm² per μm³ by 5 eV. The sphere's plasmon needs ε₁ near −3.5 and a small ε₂.", "From 0.3 eV, the lowest energy that is looked at, to 1.14 eV the crystal is hyperbolic: ε₁ is negative for one polarisation and positive for another, and in both larger in size than ε₂. The loss matters least at 0.58 eV, where ε is −134 + 45i across c and 27 + 8.9i along c. Its upper end is set by the negative ε₁, and just beyond it ε is −17 + 17i across c."]}, "run_times": {"this_property": ["r²SCAN single point with independent-particle optics (10 atoms, 294 k-points, 147-point k-mesh for the optics, 131 bands, k·p interpolation between the k-points): 87 s on 4 vCPUs (AMD EPYC)."]}}